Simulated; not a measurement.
{"formula": "Al2WO6", "space_group": "P4_2/mnm", "property": "Seebeck coefficient against doping and temperature", "of": {"carriers": "electrons"}, "method": {"name": "Boltzmann equation at a constant relaxation time, on HSE06's bands with spin–orbit coupling, as our own script fitted them to its levels and r²SCAN's", "program": "The DFT code and BoltzTraP2 26.3.1", "known_error": "In our only tests with gaps over 1 eV in r²SCAN, on three oxides and TiCoSb, whose gaps reach 2.2 eV, it fell short of all 14 measured coefficients, typically by a third. Our checks add no k-points between the lines that a note describes, so a value can occasionally be off by several times what they show, above all where many bands cross near an edge, as in a supercell."}, "notes": ["Each mass is that of one parabolic band with as many electrons and the same conductivity or Seebeck coefficient.", "The values without an axis are for grains of all orientations side by side.", "While one sign of carrier conducts, the coefficient depends on how the relaxation time changes with energy, and not on its length. The second set of values has scattering in proportion to the density of states, which in doped crystals missed measurements by more, nearly always falling short, and sometimes had the wrong sign.", "The highest power factor is sought among the dopings of 10¹⁷ to 10²¹ per cm³ that give the coefficient the carriers' own sign, and leave the Fermi level within 0.5 eV of the gap.", "Doping only moves the Fermi level in the static crystal's bands, which is crude at 10²¹ per cm³. Phonon drag and polarons are left out, and whether the crystal can be so doped or so heated isn't calculated.", "The remaining notes are on the crystal's structure and ground state.", "The gap in r²SCAN is typically 20 to 30% too narrow, by our tests."], "values": {"net_doping_per_cm3": [1e+18, 1e+19, 1e+20, 1e+21], "seebeck_coefficient_microvolt_per_K": {"300 K": [-506, -310, -134, -36], "600 K": [-599, -401, -212, -70], "900 K": [-654, -456, -263, -100]}, "seebeck_coefficient_with_scattering_by_density_of_states_microvolt_per_K": {"300 K": [-455, -261, -95, -9], "600 K": [-544, -346, -159, -23], "900 K": [-594, -396, -203, -41]}, "seebeck_coefficient_by_axis_microvolt_per_K": {"a": {"300 K": [-504, -309, -133, -33], "600 K": [-596, -399, -209, -66], "900 K": [-650, -452, -259, -96]}, "c": {"300 K": [-507, -311, -135, -38], "600 K": [-600, -403, -213, -73], "900 K": [-656, -458, -265, -102]}}, "conductivity_over_relaxation_time_1e18_per_ohm_m_s": {"300 K": [0.029, 0.29, 2.8, 22], "600 K": [0.027, 0.27, 2.6, 21], "900 K": [0.024, 0.24, 2.4, 19]}, "conductivity_over_relaxation_time_by_axis_1e18_per_ohm_m_s": {"a": {"300 K": [0.017, 0.16, 1.6, 12], "600 K": [0.015, 0.15, 1.5, 11], "900 K": [0.013, 0.13, 1.3, 10]}, "c": {"300 K": [0.054, 0.53, 5.2, 42], "600 K": [0.05, 0.5, 4.9, 40], "900 K": [0.046, 0.46, 4.5, 37]}}, "fermi_level_above_the_conduction_band_bottom_eV": {"300 K": [-0.09, -0.02, 0.06, 0.28], "600 K": [-0.23, -0.11, 0.02, 0.27], "900 K": [-0.4, -0.22, -0.03, 0.24]}, "conductivity_mass_in_electron_masses": {"300 K": [0.98, 0.98, 1.0, 1.3], "600 K": [1.1, 1.1, 1.1, 1.4], "900 K": [1.2, 1.2, 1.2, 1.5]}, "seebeck_mass_in_electron_masses": {"300 K": [1.1, 1.1, 1.1, 1.2], "600 K": [1.1, 1.1, 1.1, 1.2], "900 K": [1.2, 1.2, 1.2, 1.2]}, "highest_power_factor_over_relaxation_time_1e10_W_per_m_K2_s": {"300 K": 5.0, "600 K": 13, "900 K": 22}, "doping_at_that_power_factor_per_cm3": {"300 K": 1e+20, "600 K": 3e+20, "900 K": 4e+20}, "seebeck_coefficient_at_that_power_factor_microvolt_per_K": {"300 K": -137, "600 K": -142, "900 K": -152}, "gap_of_these_bands_eV": 3.04}, "structure": {"cell": {"a": 4.486, "c": 8.604}, "sites": [["Al", "4e", 0, 0, 0.3359], ["W", "2a", 0, 0, 0], ["O", "4f", 0.3048, 0.3048, 0], ["O", "8j", 0.3017, 0.3017, 0.3338]], "relaxed_in": "r²SCAN", "starting_structure": "a calculated one from the Alexandria database"}, "ground_state": {"method": "r²SCAN", "program": "dft", "energy_above_hull_meV_per_atom": 13, "magnetic_order": "none"}, "notes_on_the_results": {"notes": ["The bands are r²SCAN's, corrected by a fit to HSE06's own levels at 40 k-points. Near the edges the fit misses a point that is left out of it by about 1 meV, on average.", "The bands have a gap of 3.04 eV, against a gap of 2.00 eV in r²SCAN with spin–orbit coupling.", "Within 0.3 eV of their bottom, the conduction bands have minima at Γ (one valley).", "The sums count the calculated bands' states within 1.2 eV of the band edges, with BoltzTraP2's limit on the Fermi function's argument (fd._FD_XMAX) set to 60. For the second set, our script finds the mean squared velocity at each energy in bins of 0.005 meV, on up to eight randomly shifted k-meshes.", "BoltzTraP2 interpolated the bands from 246 k-points that symmetry leaves distinct, and misses further points near the edges by about 1 meV. The crystal's lattice planes lie up to 8.6 Å apart, so each k-point near a band edge was put on a line of 12 across the zone, at right angles to those planes. As a check, the sums were repeated with lines of half as many, and with a Fourier series that is smoother from one line to the next, each time with other random shifts. That changes the given tables of Seebeck coefficients and conductivities by 5% or less, with a coefficient's size taken as at least 86 μV/K and at most 500."]}, "run_times": {"this_property": ["r²SCAN+SOC single point with band energies, 6 runs (18 atoms, 75 k-points): from 9 s (bands at 10 k-points) to 44 s (bands at 82 k-points) on 16 vCPUs, summing to 2.2 min.", "Gaussian-process model of a hybrid's correction to the bands, 3 runs: 2 s each on 4 vCPUs (AMD EPYC), summing to 6 s.", "HSE06+SOC single point with band energies, 2 runs (18 atoms, 32 k-points, light settings): 1.9 min (bands at 12 k-points) and 2.5 min (bands at 18 k-points) on 16 vCPUs (AMD EPYC).", "BoltzTraP2, band interpolation and Boltzmann transport, 3 runs (18 atoms, 10 bands): from 18 s (169 irreducible k-points) to 20 s (246 irreducible k-points) on 4 vCPUs (AMD EPYC), summing to 56 s.", "BoltzTraP2, band interpolation and search for valleys (18 atoms, 10 bands, 87 irreducible k-points): 3 s on 4 vCPUs (AMD EPYC).", "Together these used 1.8 vCPU-hours."]}}